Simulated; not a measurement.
{"formula": "Na2PbUBr8", "space_group": "P2/m", "property": "band gap", "method": {"name": "HSE06, without phonons or spin–orbit coupling", "program": "dft", "known_error": "We have no test on such magnets, and in our tests on four magnetic dioxides of actinides HSE06 missed the measured gap by 0.3 eV on average."}, "notes": ["The least direct gap is taken within one spin.", "Spin–orbit coupling, which is left out, may narrow this gap.", "In our tests on 186 insulators with lead, it took 0.3 eV off the gap in the median, and up to 1.4.", "Coordinates of k are in the reciprocal axes of the conventional cell.", "The remaining notes are on the crystal's structure and ground state.", "The ground state's moments on uranium are the spins alone, without the orbital moments that spin–orbit coupling brings. The real moments on uranium, and their order, may be quite different, or they may vanish.", "r²SCAN+U can choose the wrong magnetic order, or give one to a crystal that really has none."], "caution": "The crystal's structure or ground state is in some doubt; see the notes after the results.", "values": {"band_gap_eV": 2.25, "gap_type": "indirect, but nearly direct", "valence_top_at": "zone-boundary point k = (0.5, 0.5, 0)", "conduction_bottom_at": "zone-boundary point k = (0, 0, 0.5)", "least_direct_gap_eV": 2.28, "least_direct_gap_at": "zone-boundary point k = (0.5, 0.5, 0)", "band_gap_with_spin_orbit_eV": null, "sizes_of_the_largest_moments_within_atomic_spheres_μB": {"U": 1.94}}, "structure": {"cell": {"a": 6.685, "b": 8.913, "c": 7.027, "beta": 92.45}, "sites": [["Na", "2i", 0, 0.2393, 0], ["Pb", "1g", 0.5, 0, 0.5], ["U", "1h", 0.5, 0.5, 0.5], ["Br", "2m", 0.2337, 0, 0.1594], ["Br", "2n", 0.2448, 0.5, 0.1765], ["Br", "4o", 0.2685, 0.2718, 0.6561]], "relaxed_in": "r²SCAN+U (U = 1 eV on uranium)", "starting_structure": "a calculated one from the Alexandria database"}, "ground_state": {"method": "r²SCAN+U", "program": "dft", "energy_above_hull_meV_per_atom": 37, "band_gap_eV": 1.2, "band_gap_with_spin_orbit_eV": 1.23, "magnetic_order": "ferromagnetic", "kind_of_order_is_decided_in_this_method": false}, "notes_on_the_results": {"notes": ["Both edges belong to the majority spin.", "HSE06 with spin–orbit coupling isn't set up here for magnets. The change that the coupling makes in r²SCAN+U would leave a gap of 2.27 eV, but what it does to this partly filled shell there needn't hold in HSE06.", "The remaining notes are on the crystal's structure and ground state.", "The magnetic order is undecided, since the lowest states are too close to rank with confidence.", "An order of the f orbitals strains the crystal by up to 0.2% and shifts atoms by up to 0.02 Å, which is averaged out in the structure that is given."]}, "run_times": {"this_property": ["HSE06 single point with band energies, 2 runs (12 atoms, 3×3×3 k-mesh, bands at 7 k-points, spin-polarised): 31 to 45 min each on 16 vCPUs.", "PBEsol+U single point, 2 runs (12 atoms, 8 k-points, spin-polarised): 22 s to 3.2 min each on 4 vCPUs (Intel Xeon).", "PBEsol+U search for the lowest filling of the orbitals (12 atoms, 8 k-points, spin-polarised, light settings): 4.0 min on 4 vCPUs (Intel Xeon).", "Together these used 21 vCPU-hours."]}}